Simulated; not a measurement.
{"material": "amorphous HfAl₂O₅", "defect": "Ce in place of Hf", "method": "These results are calculated by density functional theory, in the hybrid HSE06 unless a key names another functional. The film is modelled by 6 periodic cells, with no surface, which were chosen from 8 for a low energy and a wide gap. First the learned potential PET-MAD-S 1.6 quenched them from the melt at about 70 K/ps, with springs to keep hot anions from pairing. r²SCAN then aged each by keeping whichever of over 100 local disturbances lowered it, and r²SCAN+rVV10 relaxed it to zero stress. Plain r²SCAN then relaxed its atoms once more. Each site is a random Hf atom of a cell. The film only relaxes about the defect, and isn't melted or annealed with it, so an impurity that was there during growth may be bonded otherwise. Our plane-wave PAW DFT code relaxed each charge at fixed volume and spin, first in r²SCAN (500 eV) from distorted starts and from the neighbouring charges' structures, and then in HSE06 (450 eV) from the best of those, at the k-point (¼, ¼, ¼), with Γ too for the band edges. Spin–orbit coupling and zero-point motion are left out. Charged cells have Kumagai and Oba's correction, and vertical levels that of Gake et al., both in our own code, with the film's dielectric constants from perturbation theory in r²SCAN, at Γ in one to three of its cells.", "known_error": "In our tests, mostly on vacancies, H and main-group guests in oxides and nitrides, a site's thermodynamic level in HSE06 moved by 0.05 eV in VASP at the same structures (root mean square), by 0.2 in a cell four times as large, and by 0.2 with 60% more starts, which moved a mean of six sites by 0.1. Most hardly moved, and a few by 1 eV or more. Those starts moved HSE06's vertical levels by 0.4 eV, and formation energies in both HSE06 and r²SCAN by 0.2, apart from two sites in Si₃N₄. Where we compared them, HSE06's gaps of such cells lay from about 1.5 eV under measured ones (SiO₂ and AlN) to about 1 over (Nb₂O₅), so whether a level near an edge is in a real film's gap isn't settled.", "check_against_measurements": "In HSE06, eleven vertical levels in amorphous oxides were 0.9 eV from measured absorption, photoemission and detrapping energies (root mean square), which misses our bar of 0.6, though an absorption also has the attraction that these leave out. The error in a change was 1.2 eV, against 2.1 for predicting none. HSE06's thermodynamic levels in two silicate glasses failed against redox potentials in melts: under 80% of pairs were in order, and changes were worse than predicting none. A melt compensates each charge and these cells don't, and the errors follow the defect's charge, by about 1 eV for each unit.", "definitions": "A level is the Fermi level at which two relaxed charges are equal in energy, whatever barrier lies between them. A vertical level keeps the atoms of its first charge, and has no attraction between electron and hole. Each method's edges are its own highest filled and lowest empty levels of the same cell with nothing added. They can be tail states, and they and the film's own traps can lie on the miscoordinated atoms that a fast quench leaves. U is the level at which a charge gains an electron less that at which it loses one. It is given only at sites where every carrier is on or beside the defect, and the spin on the Ce changes in both steps with no bond between anions made or broken, so its mean needn't be the difference of the mean levels. A carrier counts as spread if under about half of it lies in a sphere of 15 atoms' volume. So small a cell can't hold a shallow, hydrogen-like state. A state with no unpaired electron is spin-restricted. Each method has its own state of each charge, which is the lowest that it found, except that one with a spread carrier has to be 0.7 eV lower to count, and one with a carrier trapped elsewhere 0.5 eV. Charges that weren't tried can be lower, as the film itself can trap further carriers. A bond is any contact within 0.45 Å of the covalent radii's sum that no third atom bridges at over 80°. Formation energies have the Fermi level at the method's own valence edge, and exchange atoms with fcc Ce and hcp Hf. They leave out what the glass itself gained, where undoing the defect shows a gain. If the Ce held all the change, its formal valence would be the charge plus 4. An atom's spin or share is that in its Voronoi cell.", "charges_tried": ["+1", "0", "−1"], "site": "2 of 6", "place_angstrom": [0.55, 10.45, 7.16], "bonds_of_the_Hf_that_was_there_in_r2scan": "O at 2.08, O at 2.09, O at 2.10, O at 2.11, O at 2.16, O at 2.17, O at 2.25 Å", "the_host_cells_atoms_by_number_of_bonds_in_r2scan": {"Al": {"4": 13, "5": 8, "6": 7}, "Hf": {"6": 6, "7": 7, "8": 1}, "O": {"2": 2, "3": 49, "4": 19}}, "structure_before_relaxing_made_from_the_r2scan_host": {"lattice_angstrom": [[10.732, -0.236, -0.228], [-0.23, 10.615, 0.02], [-0.227, 0.023, 10.949]], "positions_angstrom": {"Al1": [4.7, 9.43, 9.65], "Al2": [2.92, 1.14, 8.83], "Al3": [5.49, 3.4, 0.52], "Al4": [5.31, 6.59, 3.25], "Al5": [2.24, 4.52, 8.93], "Al6": [5.73, 9.26, 7.14], "Al7": [6.22, 8.2, 0.74], "Al8": [2.58, 7.55, 4.81], "Al9": [5.25, 9.54, 4.17], "Al10": [9.05, 7.23, 0.06], "Al11": [7.95, 2.32, 3.15], "Al12": [4.5, 2.11, 3.25], "Al13": [7.86, 7.38, 3.32], "Al14": [5.04, 6.18, 6.59], "Al15": [5.91, 1.43, 9.15], "Al16": [9.43, 2.27, 7.7], "Al17": [-0.6, 1.37, 5.15], "Al18": [4.65, 0.27, 1.13], "Al19": [2.67, 4.89, 3.55], "Al20": [5.08, 3.78, 8.22], "Al21": [10.55, 3.86, 3.59], "Al22": [0.62, 2.43, 10.45], "Al23": [8.09, 4.91, 1.52], "Al24": [1.06, 1.83, 2.57], "Al25": [8.66, 4.99, 9.36], "Al26": [5.43, 4.01, 4.84], "Al27": [6.66, 6.83, 8.88], "Al28": [0.74, 5.28, 6.14], "Hf29": [8.53, -0.19, 9.1], "Hf30": [2.9, 3.01, 6.3], "Hf31": [6.69, 1.67, 5.87], "Hf32": [3.79, 6.57, 0.07], "Hf33": [2.6, 7.97, 8.03], "Hf34": [10.46, 7.96, 4.89], "Hf35": [9.47, 9.7, 1.72], "Hf36": [1.23, 9.52, 10.48], "Hf37": [2.37, 10.08, 3.18], "Hf38": [0.43, 5.35, 0.76], "Hf39": [8.85, 2.06, 0.38], "Hf40": [9.8, 7.6, 8.19], "Hf41": [8.47, 5.2, 6.17], "O42": [7.37, 1.32, 10.04], "O43": [5.61, 3.12, 9.79], "O44": [8.56, 1.0, 2.12], "O45": [9.34, 3.96, -0.15], "O46": [6.26, 10.12, 8.63], "O47": [1.96, 6.53, 0.77], "O48": [9.52, 6.05, 1.44], "O49": [4.96, 7.33, 1.59], "O50": [9.13, 8.64, 3.42], "O51": [10.24, 9.81, 8.72], "O52": [1.07, 6.51, 4.94], "O53": [5.51, 7.72, 10.0], "O54": [2.69, 1.59, 3.19], "O55": [4.2, 3.96, 3.42], "O56": [10.38, 6.22, 6.79], "O57": [1.9, 4.11, 4.96], "O58": [4.45, 4.78, 0.48], "O59": [4.18, 9.16, 7.9], "O60": [0.35, -0.11, 5.1], "O61": [10.02, 4.21, 5.24], "O62": [8.95, 3.92, 7.9], "O63": [4.89, 0.15, 2.99], "O64": [1.16, 4.1, 10.24], "O65": [5.64, 5.45, 8.22], "O66": [8.44, 1.53, 4.71], "O67": [5.61, 9.82, 0.44], "O68": [3.46, 6.46, 3.61], "O69": [-0.24, 8.7, 0.62], "O70": [7.01, 5.95, 2.56], "O71": [1.09, 4.65, 2.64], "O72": [3.33, 3.12, 8.55], "O73": [2.4, 1.25, 7.08], "O74": [1.44, 8.68, 6.45], "O75": [8.18, 8.29, 9.41], "O76": [8.15, 6.2, 7.97], "O77": [7.16, 3.35, 1.19], "O78": [6.3, 2.51, 3.73], "O79": [7.91, 8.2, 1.21], "O80": [7.03, 3.76, 5.82], "O81": [9.57, 8.8, 6.56], "O82": [0.73, 0.12, 2.37], "O83": [0.29, 2.5, 1.15], "O84": [4.73, 2.02, 1.36], "O85": [9.45, 0.06, -0.01], "O86": [5.92, 10.25, 5.67], "O87": [3.42, 6.95, 6.39], "O88": [2.99, 6.09, 9.05], "O89": [5.65, 2.14, 7.56], "O90": [9.93, 6.18, 9.88], "O91": [-0.16, 1.77, 6.82], "O92": [1.49, 4.33, 7.38], "O93": [4.53, 2.18, 5.2], "O94": [6.24, 8.18, 3.67], "O95": [9.89, 1.83, 9.33], "O96": [4.4, 0.63, 9.7], "O97": [8.98, 3.76, 2.75], "O98": [2.82, 10.04, 1.22], "O99": [1.99, 10.06, 8.61], "O100": [8.11, 1.12, 7.39], "O101": [6.15, 7.59, 7.14], "O102": [7.46, 5.95, 10.43], "O103": [1.76, 1.18, 10.21], "O104": [3.13, 8.56, 10.18], "O105": [1.31, 8.53, 3.74], "O106": [0.9, 7.92, 9.18], "O107": [0.13, 2.37, 3.92], "O108": [3.63, 9.02, 4.52], "O109": [5.69, 5.81, 4.9], "O110": [8.69, 6.62, 4.74], "O111": [4.43, 4.34, 6.48], "Ce112": [0.55, 10.45, 7.16]}}, "gap_in_hse06_ev": 5.89, "gap_in_r2scan_ev": 4.81, "levels": [{"charges": "+1/0", "above_valence_edge_in_hse06_ev": 0.47, "below_conduction_edge_in_hse06_ev": 5.42, "above_valence_edge_in_r2scan_ev": -0.1, "notes_on_hse06": ["Here the spin changes on the atoms beside the Ce, and hardly on the Ce itself."]}, {"charges": "0/−1", "above_valence_edge_in_hse06_ev": 3.61, "below_conduction_edge_in_hse06_ev": 2.28, "above_valence_edge_in_r2scan_ev": 3.17}], "vertical_levels": [{"from_charge": "+1", "to_charge": "0", "above_valence_edge_in_hse06_ev": 2.08, "below_conduction_edge_in_hse06_ev": 3.81}, {"from_charge": "0", "to_charge": "−1", "above_valence_edge_in_hse06_ev": 4.83, "below_conduction_edge_in_hse06_ev": 1.05}, {"from_charge": "−1", "to_charge": "0", "above_valence_edge_in_hse06_ev": 2.4, "below_conduction_edge_in_hse06_ev": 3.48}], "states_in_hse06": [{"charge": "+1", "unpaired_electrons": 1, "carriers": "on or beside the defect", "lowest_of_the_charges_tried_at_fermi_levels": "below 0.47 eV", "formation_energy_in_r2scan_ev": 1.26, "correction_included_in_hse06_ev": 0.12, "bonds_of_the_added_Ce": "O at 2.10, O at 2.23, O at 2.25, O at 2.25, O at 2.31, O at 2.33, O at 2.35 Å", "atoms_with_most_spin": [{"atom": "O99", "spin": 0.5, "from_the_added_atom_angstrom": 2.3, "bonds": "Al at 1.96, Hf at 2.11, Hf at 2.29, Ce at 2.35 Å"}, {"atom": "O104", "spin": 0.39, "from_the_added_atom_angstrom": 4.3, "bonds": "Al at 1.88, Hf at 2.21, Hf at 2.28, Hf at 2.36 Å"}], "unpaired_electrons_tried_in_either_method": [1], "starts": {"HSE06": 3, "r²SCAN": 8}, "largest_force_ev_per_angstrom": 0.021, "relaxed_positions_of_atoms_that_moved_over_0.15_angstrom": {"Al2": [3.0, 1.24, 8.93], "O60": [0.17, -0.05, 5.11], "O73": [2.54, 1.27, 7.2], "O91": [-0.13, 1.98, 6.76], "O99": [2.16, 10.01, 8.76]}}, {"charge": "0", "unpaired_electrons": 0, "lowest_of_the_charges_tried_at_fermi_levels": "above 0.47 eV and below 3.61 eV", "formation_energy_in_r2scan_ev": 1.16, "bonds_of_the_added_Ce": "O at 2.13, O at 2.18, O at 2.26, O at 2.27, O at 2.27, O at 2.33, O at 2.36 Å", "unpaired_electrons_tried_in_either_method": [0], "starts": {"HSE06": 1, "r²SCAN": 6}, "largest_force_ev_per_angstrom": 0.044, "relaxed_positions_of_atoms_that_moved_over_0.15_angstrom": {"O51": [10.21, 9.7, 8.82], "O60": [0.13, -0.07, 5.07], "O91": [-0.15, 1.99, 6.72]}}, {"charge": "−1", "unpaired_electrons": 1, "carriers": "on or beside the defect", "lowest_of_the_charges_tried_at_fermi_levels": "above 3.61 eV", "formation_energy_in_r2scan_ev": 4.32, "correction_included_in_hse06_ev": 0.14, "bonds_of_the_added_Ce": "O at 2.28, O at 2.29, O at 2.34, O at 2.35, O at 2.36, O at 2.39, O at 2.45 Å", "atoms_with_most_spin": [{"atom": "Ce112", "spin": 0.97}], "unpaired_electrons_tried_in_either_method": [1], "starts": {"HSE06": 1, "r²SCAN": 7}, "largest_force_ev_per_angstrom": 0.043, "relaxed_positions_of_atoms_that_moved_over_0.15_angstrom": {"Al17": [-0.7, 1.45, 5.05], "O51": [10.21, 9.62, 8.92], "O60": [0.02, -0.13, 4.95], "O73": [2.62, 1.31, 7.14], "O74": [1.49, 8.55, 6.37], "O81": [9.47, 8.65, 6.57], "O91": [-0.16, 2.08, 6.6], "O95": [10.0, 1.72, 9.18]}}]}